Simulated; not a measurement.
{"formula": "Li2Mg5H12", "space_group": "C2/m", "property": "refractive index and optical absorption", "method": {"name": "r²SCAN by independent particles, moved to HSE06's gap, without excitons, local fields, phonons or spin–orbit coupling", "program": "dft", "known_error": "In our tests on 54 crystals with direct gaps over 1.2 eV, it missed the refractive index measured below the gap by 3% on average, while Abbe numbers were about a quarter too high, and absorption near the edge was often only half the measured."}, "notes": ["The onsets share the error of HSE06's gap. In our tests on 150 semiconductors to which it gave 1 to 4 eV, HSE06 missed the measured gap by 0.3 eV on average, and was up to about 1 eV too narrow in ionic ones.", "The remaining notes are on the crystal's structure and ground state.", "The gap in r²SCAN is typically 20 to 30% too narrow, by our tests."], "values": {"refractive_index_at_long_wavelengths": 1.93, "electronic_permittivity": 3.74, "refractive_index_at_589_nm": 2.0, "refractive_index_at_589_nm_by_polarisation": {"at 12° from c": 1.97, "at 29° from a": 2.01, "along b": 2.01}, "birefringence_at_long_wavelengths": 0.033, "birefringence_at_589_nm": 0.039, "abbe_number": 21, "onset_of_direct_absorption_at_1_per_μm_eV": 3.74, "onset_above_band_gap_eV": 0.88, "onset_of_direct_absorption_at_10_per_μm_eV": 4.91, "direct_absorption_at_589_nm_per_μm": 0, "efficiency_of_an_ideal_solar_cell_0.5_μm_thick_by_direct_absorption_percent": 0.5}, "structure": {"cell": {"a": 10.748, "b": 5.203, "c": 6.453, "beta": 106.36}, "sites": [["Li", "4g", 0, 0.2305, 0], ["Mg", "2c", 0, 0, 0.5], ["Mg", "4i", 0.3102, 0, 0.154], ["Mg", "4i", 0.3188, 0, 0.6547], ["H", "4i", 0.0272, 0, 0.798], ["H", "4i", 0.4915, 0, 0.1961], ["H", "8j", 0.1491, 0.2537, 0.5545], ["H", "8j", 0.1796, 0.2664, 0.1113]], "relaxed_in": "r²SCAN", "starting_structure": "a calculated one from the Alexandria database"}, "ground_state": {"method": "r²SCAN", "program": "dft", "energy_above_hull_meV_per_atom": 68, "magnetic_order": "none"}, "notes_on_the_results": {"notes": ["Every transition is moved up by 0.45 eV, which makes the least direct gap 3.27 eV, as in HSE06. The band gap in HSE06 is 2.87 eV, and without phonons nothing is absorbed between the two.", "The transition across r²SCAN's least direct gap, at Γ, is forbidden or nearly so: its Kane energy 2|p|²/m is under 0.01 eV. The first transition at that point whose mean Kane energy is 1 eV or more lies 1.49 eV higher.", "Direct absorption that is under 1 per μm, but can still matter in a thick piece, begins at the least direct gap of 3.27 eV.", "Some polarisation reaches 1 per μm at 3.67 eV, and at 3.90 eV all of them do, a spread of 0.23 eV. The first polarisation lies at 18° from a and the last nearly perpendicular to the ab plane, 66° apart.", "Up to 10 eV, the mean ε₂, smoothed by 0.1 eV, has a peak of 9.8 at 7.4 eV.", "Sunlight (AM1.5G) offers 2.6 mA/cm² above the band gap of 2.87 eV, of which a film 500 nm thick on a mirror, with no reflection at its front, absorbs 0.2 by direct transitions. With only the radiative loss of a perfect absorber with that gap, a film's efficiency would be 0.5%. With so indirect a gap a real film also absorbs with a phonon's help, as silicon does, and could be far more efficient."]}, "run_times": {"this_property": ["HSE06 single point with band energies (19 atoms, 75 k-points, bands at 5 k-points): 18 s on 16 vCPUs (Intel Xeon).", "r²SCAN single point with independent-particle optics (19 atoms, 120 k-points, 60-point k-mesh for the optics, 79 bands, k·p interpolation between the k-points): 57 s on 4 vCPUs (Intel Xeon).", "r²SCAN single point with independent-particle optics (19 atoms, 120 k-points, 1 k-point for the optics, 27 empty bands): 17 s on 4 vCPUs (Intel Xeon).", "Together these used 9.7 vCPU-minutes."]}}